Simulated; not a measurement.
{"formula": "KHTeOF4", "space_group": "P2_1", "property": "lattice thermal conductivity", "of": {"temperature_K": 300}, "method": {"name": "the phonons' Boltzmann equation with three-phonon, four-phonon and isotope scattering, and wave-like tunnelling between branches, on forces from r²SCAN", "program": "The DFT code, phono3py 4.13 and FourPhonon 1.3, with our own scripts for the force constants", "known_error": "In our tests near 300 K, some in PBEsol, crystals that were too anharmonic for this method or had imaginary modes came out at 0.3 to 4 times the measured value."}, "notes": ["The crystal is taken as perfectly ordered, and any mixing of its elements on one kind of site, as in a solid solution, would usually lower the conductivity, and greatly if their masses differ widely.", "An element's sites are numbered in the order in which the structure lists them.", "Wavevectors q are in the reciprocal axes of the conventional cell.", "The values leave out spin–orbit coupling.", "The remaining notes are on the crystal's structure and ground state.", "The gap of a halide in r²SCAN is typically 25 to 35% too narrow, by our tests."], "caution": "Some of these results are doubtful; see the notes after them.", "values": {"conductivity_W_per_m_K": null}, "structure": {"cell": {"a": 4.965, "b": 6.824, "c": 7.575, "beta": 105.94}, "sites": [["K", "2a", 0.1686, 0, 0.2911], ["H", "2a", 0.25, 0.4582, 0.3713], ["Te", "2a", 0.4436, 0.9358, 0.8294], ["O", "2a", 0.4304, 0.393, 0.3844], ["F", "2a", 0.0866, 0.0158, 0.6321], ["F", "2a", 0.1722, 0.3418, 0.0387], ["F", "2a", 0.3389, 0.6509, 0.7809], ["F", "2a", 0.4009, 0.7038, 0.179]], "relaxed_in": "r²SCAN", "starting_structure": "a calculated one from the Materials Project"}, "ground_state": {"method": "r²SCAN", "program": "dft", "energy_above_hull_meV_per_atom": 0, "magnetic_order": "none"}, "notes_on_the_results": {"notes": ["The conductivity isn't settled, since the calculation gives its phonons a mean width of 24.2% of their frequencies, counting none as over 100%, which is too wide for the method, whose limit is 8%. That width may be the method's error, since the crystal has stiff bonds, with phonons up to 3492 cm⁻¹, and where such bonds swing, as in a molecular ion, this method can overstate four-phonon scattering. Without four-phonon scattering, whose calculated rates are unsure once they are so high, the mean width would be 7.7%. The fitted force constants give no imaginary phonon.", "The solution itself came to 0.87 W/(m K), as a mean over directions. That and the figures below may be far off, and count as no values. In our tests, crystals that were too anharmonic mostly came out at 0.4 to 0.9 times their measured conductivities, but CuI at 4 times. The force constants were fitted to the forces in 142 randomly displaced supercells, with Born charges found by perturbation theory with r²SCAN.", "By direction, the solution came to 1.24 W/(m K) along a, 0.71 along b and 0.74 along c, and its principal values are 0.67, 0.71 and 1.24. The lowest lies 4° from the normal to a and b.", "The heat capacity is 2.10 MJ/(m³ K). In displacements as large as classical thermal motion's, the cubic forces are 21% of the harmonic ones. The strongest bonds set that figure, which says little of a loosely held atom. Over all the modes, most of which carry little heat, the phonons' widths are on average 24.2% of their frequencies, and would be 7.7% without four-phonon scattering. Four-phonon collisions make 48% of the scattering of those that carry the heat.", "Half of the heat is carried by phonons below 30 cm⁻¹, and nine tenths below 407, in a spectrum that reaches 3492 and whose widest gap runs from 1146 to 3454. Half is carried by free paths of over 1.5 nm, in modes that hold 0.90% of the heat capacity. Half is carried by phonons that are faster than 1.5 km/s, and half by those that live longer than 0.96 ps. These medians follow whichever modes still carry the heat, so more scattering can raise them.", "By frequency, in steps of 50 cm⁻¹ from zero, the shares of the heat are 61, 6, 5, 3, 1, 10, 0, 3, 4 and 5%, with 2% above 500. By branch, counted from the lowest at each wavevector, the first 6 carry 15, 30, 16, 2, 1 and 1%, and the other 42 together 36%.", "These are the 8 modes with the largest shares of the heat on this mesh of 441 wavevectors, each with its number of equivalent wavevectors, its frequency, speed and lifetime, and their joint share: branch 3 at q = (0, 0, 1/7), ×2, 21 cm⁻¹, 3.1 km/s, 4.5 ps, 3.7%; branch 2 at q = (0, 1/7, 1/7), ×4, 17 cm⁻¹, 1.7 km/s, 7.2 ps, 3.3%; branch 2 at q = (0, 0, 1/7), ×2, 11 cm⁻¹, 1.7 km/s, 12 ps, 3.0%; branch 3 at q = (0, 1/7, 0), ×2, 21 cm⁻¹, 2.6 km/s, 3.7 ps, 2.5%; branch 2 at q = (1/9, 0, 0), ×2, 14 cm⁻¹, 1.7 km/s, 8.3 ps, 2.4%; branch 2 at q = (1/9, 0, −1/7), ×2, 15 cm⁻¹, 1.8 km/s, 8.0 ps, 2.4%; branch 2 at q = (1/9, 1/7, −1/7), ×4, 19 cm⁻¹, 1.6 km/s, 5.5 ps, 2.2%; branch 2 at q = (0, 1/7, 0), ×2, 11 cm⁻¹, 1.5 km/s, 10 ps, 2.2%. The modes nearest Γ also stand for the longer waves that the mesh misses, so their shares, and those of the lowest frequencies, depend on the mesh. The four-phonon rates are sampled at random, so the lifetime and share of a mode that is scattered mostly that way can be far off.", "It would be 24% higher without four-phonon scattering, the same with one isotope of each element, and the same by relaxation times. Tunnelling between modes gives 83% of it, or 0.73 W/(m K), which is left out of the shares of the heat above. Our own correction for the longest sound waves, which phono3py's mesh samples poorly, gives 2% of the conductivity. In grains of 100 nm, whose walls scatter every phonon, it is 0.87 W/(m K), or 100% as much. That includes 0.73 W/(m K) of tunnelling, which was calculated again with the walls' scattering added to the modes' widths. Of the heat in those grains, tunnelling aside, half is carried below 32 cm⁻¹ and nine tenths below 427, and the lowest three branches carry 58%. With tunnelling, the conductivity within such a grain is 1.23 W/(m K) along a, 0.70 along b and 0.73 along c. Tunnelling isn't calculated again for the mean values without four-phonon scattering and with one isotope of each element, but is held at 0.73 W/(m K).", "By the fitted force constants, the lowest optical mode at Γ is 50 cm⁻¹, moving the atoms mostly along b, with 42% of its kinetic energy on Te, 33% on F (14% on F1 and 11% on F3) and 17% on K; and the lowest mode of the waves that double the cell, at q = (1/2, 0, 0), is 17 cm⁻¹, moving the atoms mostly along b, with 46% of its kinetic energy on Te, 31% on F and 16% on K. Under 40 cm⁻¹ the fit can be off by tens of cm⁻¹, and can hide a weak instability. A mode can be low because its atoms are heavy, so these shares needn't show which atom is held most loosely.", "At 300 K its phonons are strongly damped. Heat then also shifts their frequencies, which is left out, and can change the value by a third or more. The widths and the four-phonon share may be too high, and the conductivity too low, since the crystal has stiff bonds, with phonons up to 3492 cm⁻¹, and where such bonds swing, as in a molecular ion, this method can overstate four-phonon scattering. Hydrogen's zero-point motion is large, and its effect on the force constants is left out. In our test, r²SCAN gave LiH 1.5 times its measured conductivity, and NaH 3 times a pressed pellet's.", "A separate calculation of its harmonic spectrum, by frozen waves, found no imaginary mode at its own wavevectors.", "The remaining notes are on the crystal's structure and ground state.", "The crystal's relaxation moved far from the starting structure."]}, "run_times": {"this_property": ["Drawing of randomly displaced supercells: 3 s on 4 vCPUs (AMD EPYC).", "r²SCAN single point, 86 runs: from 6 s (48 atoms, 2×2×2 k-mesh) to 17 s (80 atoms, 6 k-points) on 16 vCPUs (AMD EPYC), summing to 15 min.", "r²SCAN single point, 60 runs: from 14 s (48 atoms, 4 k-points) to 26 s (64 atoms, 4 k-points) on 4 vCPUs (AMD EPYC), summing to 20 min.", "r²SCAN DFPT permittivity and Born charges with their ground state (16 atoms, 40 k-points, further k-points of its own for the field's response): 18 s on 16 vCPUs (AMD EPYC).", "phono3py and FourPhonon, phonon Boltzmann transport with three-phonon scattering and randomly sampled four-phonon processes, after a fit of force constants to given forces (16 atoms, 441 three-phonon q-points): 11 min on 16 vCPUs (AMD EPYC).", "Together these used 8.4 vCPU-hours."]}}